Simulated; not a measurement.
{"material": "amorphous Y₂O₃", "defect": "Sc in place of Y", "method": "These results are calculated by density functional theory, in the hybrid HSE06 unless a key names another functional. The film is modelled by 6 periodic cells, with no surface, which were chosen from 12 for a low energy and a wide gap. First the learned potential PET-MAD-S 1.6 quenched them from the melt at about 600 K/ps, with springs to keep hot anions from pairing. r²SCAN then aged each by keeping whichever of over 100 local disturbances lowered it, and r²SCAN+rVV10 relaxed it to zero stress. Plain r²SCAN then relaxed its atoms once more. Each site is a random Y atom of a cell. The film only relaxes about the defect, and isn't melted or annealed with it, so an impurity that was there during growth may be bonded otherwise. Our plane-wave PAW DFT code relaxed each charge at fixed volume and spin, first in r²SCAN (500 eV) from distorted starts and from the neighbouring charges' structures, and then in HSE06 (450 eV) from the best of those, at the k-point (¼, ¼, ¼), with Γ too for the band edges. Spin–orbit coupling and zero-point motion are left out. Charged cells have Kumagai and Oba's correction, and vertical levels that of Gake et al., both in our own code, with the film's dielectric constants from perturbation theory in r²SCAN, at Γ in one to three of its cells.", "known_error": "In our tests, mostly on vacancies, H and main-group guests in oxides and nitrides, a site's thermodynamic level in HSE06 moved by 0.05 eV in VASP at the same structures (root mean square), by 0.2 in a cell four times as large, and by 0.2 with 60% more starts, which moved a mean of six sites by 0.1. Most hardly moved, and a few by 1 eV or more. Those starts moved HSE06's vertical levels by 0.4 eV, and formation energies in both HSE06 and r²SCAN by 0.2, apart from two sites in Si₃N₄. Where we compared them, HSE06's gaps of such cells lay from about 1.5 eV under measured ones (SiO₂ and AlN) to about 1 over (Nb₂O₅), so whether a level near an edge is in a real film's gap isn't settled.", "check_against_measurements": "In HSE06, eleven vertical levels in amorphous oxides were 0.9 eV from measured absorption, photoemission and detrapping energies (root mean square), which misses our bar of 0.6, though an absorption also has the attraction that these leave out. The error in a change was 1.2 eV, against 2.1 for predicting none. HSE06's thermodynamic levels in two silicate glasses failed against redox potentials in melts: under 80% of pairs were in order, and changes were worse than predicting none. A melt compensates each charge and these cells don't, and the errors follow the defect's charge, by about 1 eV for each unit.", "definitions": "A level is the Fermi level at which two relaxed charges are equal in energy, whatever barrier lies between them. A vertical level keeps the atoms of its first charge, and has no attraction between electron and hole. Each method's edges are its own highest filled and lowest empty levels of the same cell with nothing added. They can be tail states, and they and the film's own traps can lie on the miscoordinated atoms that a fast quench leaves. U is the level at which a charge gains an electron less that at which it loses one. It is given only at sites where every carrier is on or beside the defect, and the spin on the Sc changes in both steps with no bond between anions made or broken, so its mean needn't be the difference of the mean levels. A carrier counts as spread if under about half of it lies in a sphere of 15 atoms' volume. So small a cell can't hold a shallow, hydrogen-like state. A state with no unpaired electron is spin-restricted. Each method has its own state of each charge, which is the lowest that it found, except that one with a spread carrier has to be 0.7 eV lower to count, and one with a carrier trapped elsewhere 0.5 eV. Charges that weren't tried can be lower, as the film itself can trap further carriers. A bond is any contact within 0.45 Å of the covalent radii's sum that no third atom bridges at over 80°. Formation energies have the Fermi level at the method's own valence edge, and exchange atoms with hcp Sc and hcp Y. They leave out what the glass itself gained, where undoing the defect shows a gain. If the Sc held all the change, its formal valence would be the charge plus 3. An atom's spin or share is that in its Voronoi cell.", "charges_tried": ["+1", "0", "−1"], "site": "2 of 6", "place_angstrom": [11.24, 8.05, 11.92], "bonds_of_the_Y_that_was_there_in_r2scan": "O at 2.21, O at 2.21, O at 2.26, O at 2.26, O at 2.36, O at 2.37 Å", "the_host_cells_atoms_by_number_of_bonds_in_r2scan": {"O": {"3": 4, "4": 47, "5": 11, "6": 1}, "Y": {"5": 3, "6": 27, "7": 12}}, "structure_before_relaxing_made_from_the_r2scan_host": {"lattice_angstrom": [[11.455, 0.092, 0.089], [0.092, 11.572, -0.126], [0.09, -0.124, 11.455]], "positions_angstrom": {"O1": [4.15, 7.59, 1.45], "O2": [3.32, 0.15, 6.39], "O3": [8.5, 4.75, 6.51], "O4": [3.83, 10.41, 1.2], "O5": [8.92, -0.12, 9.25], "O6": [6.04, 8.79, 7.03], "O7": [9.26, 0.54, 0.74], "O8": [3.21, 8.21, 4.24], "O9": [7.37, 13.41, 3.68], "O10": [1.26, 9.61, 11.35], "O11": [6.5, 11.57, 6.21], "O12": [5.16, 11.05, 3.72], "O13": [8.3, 5.73, 9.24], "O14": [3.01, 2.7, 5.67], "O15": [9.29, 10.28, 6.3], "O16": [1.17, 6.9, 1.52], "O17": [6.45, 7.54, 3.89], "O18": [9.6, 9.3, 11.13], "O19": [0.4, 8.62, 5.49], "O20": [8.01, 2.88, 9.54], "O21": [9.29, 7.41, 6.0], "O22": [3.98, 9.68, 9.86], "O23": [5.86, 2.96, 6.08], "O24": [5.26, 3.22, 8.71], "O25": [3.63, 4.9, 2.21], "O26": [6.92, 2.19, 1.05], "O27": [11.32, 3.53, 6.54], "O28": [2.97, 9.13, 7.36], "O29": [8.6, 8.38, 8.49], "O30": [8.04, 9.95, 3.77], "O31": [5.69, 5.8, 7.68], "O32": [11.65, 6.33, 7.05], "O33": [6.07, 7.44, 9.97], "O34": [3.59, 5.32, 4.93], "O35": [9.76, 6.69, 3.42], "O36": [2.46, 3.6, 8.33], "O37": [0.7, 0.8, 0.2], "O38": [7.3, 8.3, 1.05], "O39": [4.67, 4.47, 11.12], "O40": [4.44, 2.32, 3.11], "O41": [-0.59, 4.27, 9.55], "O42": [10.25, 3.59, 0.99], "O43": [6.17, 0.18, 9.04], "O44": [7.22, 5.12, 11.94], "O45": [0.8, 5.19, 4.1], "O46": [1.7, 10.59, 3.31], "O47": [2.89, 6.92, 9.91], "O48": [2.9, 0.8, 9.14], "O49": [0.15, 7.43, 9.55], "O50": [6.61, 10.89, 0.46], "O51": [6.46, 4.93, 3.2], "O52": [9.55, 3.8, 3.85], "O53": [9.9, 0.8, 3.59], "O54": [0.5, 0.48, 5.97], "O55": [8.9, 1.73, 6.65], "O56": [0.16, 10.06, 8.44], "O57": [1.88, 4.11, 11.0], "O58": [9.65, 6.49, 0.62], "O59": [10.59, 9.57, 2.28], "O60": [4.03, 1.57, 0.29], "O61": [0.95, 2.18, 3.07], "O62": [2.92, 6.2, 7.37], "O63": [-0.2, 1.56, 8.88], "Y64": [9.75, 3.48, 7.99], "Y65": [6.03, 9.42, 4.78], "Y66": [4.6, 6.49, 3.45], "Y67": [7.4, 3.78, 4.8], "Y68": [0.33, 2.67, 10.79], "Y69": [7.76, 6.56, 2.3], "Y70": [6.23, 4.97, 9.73], "Y71": [1.9, -1.37, 5.56], "Y72": [1.86, 8.81, 9.34], "Y73": [5.47, 3.79, 1.54], "Y74": [1.27, 5.49, 8.82], "Y75": [7.63, 10.21, 7.83], "Y76": [5.14, 0.53, 1.92], "Y77": [10.67, 8.26, 7.6], "Y78": [8.28, 7.58, 10.51], "Y79": [7.5, 0.82, 10.76], "Y80": [4.35, 10.89, 8.0], "Y81": [6.79, 1.95, 7.79], "Y82": [10.51, 11.75, 7.42], "Y83": [4.1, 4.32, 6.89], "Y84": [-0.35, 5.28, 2.22], "Y85": [9.95, 8.81, 4.38], "Y86": [8.99, 4.65, -0.48], "Y87": [1.83, 1.78, 7.3], "Y88": [1.93, 6.74, 5.53], "Y89": [11.06, 2.31, 4.8], "Y90": [4.47, 7.55, 8.27], "Y91": [2.95, 5.94, 0.39], "Y92": [11.67, 0.2, 2.39], "Y93": [2.51, 8.91, 2.22], "Y94": [10.78, 11.05, 10.46], "Y95": [3.64, 2.83, 10.08], "Y96": [8.29, 11.86, 4.87], "Y97": [7.64, 6.74, 7.28], "Y98": [2.63, 3.6, 3.69], "Y99": [5.28, 8.99, 0.15], "Y100": [8.83, 2.24, 2.2], "Y101": [10.34, 5.51, 5.44], "Y102": [4.73, 1.3, 5.06], "Y103": [2.81, -0.21, 11.18], "Y104": [8.48, 10.14, 1.53], "Sc105": [11.24, 8.05, 11.92]}}, "gap_in_hse06_ev": 5.22, "gap_in_r2scan_ev": 4.22, "levels": [{"charges": "+1/0", "above_valence_edge_in_hse06_ev": 0.79, "below_conduction_edge_in_hse06_ev": 4.43, "above_valence_edge_in_r2scan_ev": -0.08, "notes_on_hse06": ["Here a carrier lies mainly on the film's atoms beyond the defect's first neighbours at charge +1, in a trap that the film has anyway or that the defect made."]}, {"charges": "0/−1", "above_valence_edge_in_hse06_ev": 4.88, "below_conduction_edge_in_hse06_ev": 0.34, "above_valence_edge_in_r2scan_ev": 4.08, "notes_on_hse06": ["Here a carrier lies mainly on the film's atoms beyond the defect's first neighbours at charge −1, in a trap that the film has anyway or that the defect made."]}], "states_in_hse06": [{"charge": "+1", "unpaired_electrons": 1, "carriers": "some trapped elsewhere in the film", "lowest_of_the_charges_tried_at_fermi_levels": "below 0.79 eV", "formation_energy_in_r2scan_ev": 0.0, "correction_included_in_hse06_ev": 0.04, "bonds_of_the_added_Sc": "O at 2.05, O at 2.05, O at 2.07, O at 2.14, O at 2.17, O at 2.74 Å", "atoms_with_most_spin": [{"atom": "O62", "spin": 0.55, "from_the_added_atom_angstrom": 5.4, "bonds": "Y at 2.29, Y at 2.31, Y at 2.37, Y at 2.40 Å"}, {"atom": "O47", "spin": 0.4, "from_the_added_atom_angstrom": 3.8, "bonds": "Y at 2.30, Y at 2.39, Y at 2.39, Y at 2.42 Å"}], "other_minima": [{"uncorrected_energy_over_this_in_hse06_ev": 0.12, "unpaired_electrons": 1}, {"uncorrected_energy_over_this_in_hse06_ev": 0.64, "unpaired_electrons": 1}], "unpaired_electrons_tried_in_either_method": [1], "starts": {"HSE06": 4, "r²SCAN": 9}, "largest_force_ev_per_angstrom": 0.013, "relaxed_positions_of_atoms_that_moved_over_0.15_angstrom": {"O1": [4.0, 7.58, 1.35], "O8": [3.0, 8.17, 4.11], "O10": [1.23, 9.42, 11.28], "O16": [1.03, 6.91, 1.3], "O17": [6.29, 7.62, 3.77], "O18": [9.71, 9.16, 11.2], "O45": [0.76, 5.33, 4.05], "O47": [2.93, 6.73, 9.65], "Y66": [4.46, 6.56, 3.42], "Y70": [6.13, 5.09, 9.79], "Y74": [1.15, 5.34, 8.78], "Y90": [4.59, 7.66, 8.21], "Y93": [2.33, 8.91, 2.07], "Y94": [10.79, 10.91, 10.53], "Sc105": [11.26, 7.9, 11.65]}}, {"charge": "0", "unpaired_electrons": 0, "lowest_of_the_charges_tried_at_fermi_levels": "above 0.79 eV and below 4.88 eV", "formation_energy_in_r2scan_ev": -0.08, "bonds_of_the_added_Sc": "O at 2.06, O at 2.07, O at 2.16, O at 2.16, O at 2.22, O at 2.32 Å", "unpaired_electrons_tried_in_either_method": [0], "starts": {"HSE06": 2, "r²SCAN": 7}, "largest_force_ev_per_angstrom": 0.017, "relaxed_positions_of_atoms_that_moved_over_0.15_angstrom": {"O16": [1.05, 6.95, 1.37], "O59": [10.56, 9.38, 2.24]}}, {"charge": "−1", "unpaired_electrons": 1, "carriers": "some trapped elsewhere in the film", "lowest_of_the_charges_tried_at_fermi_levels": "above 4.88 eV", "formation_energy_in_r2scan_ev": 4.0, "correction_included_in_hse06_ev": 0.14, "bonds_of_the_added_Sc": "O at 2.05, O at 2.07, O at 2.16, O at 2.17, O at 2.22, O at 2.33 Å", "atoms_with_most_spin": [{"atom": "Y81", "spin": 0.26, "from_the_added_atom_angstrom": 8.2, "bonds": "O at 2.16, O at 2.19, O at 2.30, O at 2.44, O at 2.57, O at 2.58 Å"}, {"atom": "Y80", "spin": 0.16, "from_the_added_atom_angstrom": 6.7, "bonds": "O at 2.16, O at 2.23, O at 2.29, O at 2.31, O at 2.42, O at 2.88 Å"}], "other_minima": [{"uncorrected_energy_over_this_in_hse06_ev": 0.16, "unpaired_electrons": 1}], "unpaired_electrons_tried_in_either_method": [1], "starts": {"HSE06": 2, "r²SCAN": 9}, "largest_force_ev_per_angstrom": 0.04, "relaxed_positions_of_atoms_that_moved_over_0.15_angstrom": {"O8": [3.06, 8.17, 4.16], "O16": [1.04, 6.95, 1.37], "O17": [6.35, 7.61, 3.79], "O20": [8.13, 2.77, 9.6], "O24": [5.33, 3.39, 8.78], "Y70": [6.13, 5.18, 9.8], "Y93": [2.39, 8.92, 2.13]}}]}